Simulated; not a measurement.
{"formula": "Ba2YGaTe5", "space_group": "Cmc2_1", "property": "point defect", "of": {"defect": "Y vacancy"}, "method": {"name": "r²SCAN+rVV10 supercell at one k-point, searched from several starting structures in PBEsol, corrected for its size, and set against HSE06's band edges", "program": "VASP 6.6.1, with our DFT code for the band edges and the permittivity, and pydefect 0.10.1 for the correction", "known_error": "This sort of defect wasn't checked systematically, but donors' levels deeper than 0.1 eV were 0.4 eV from measured ones on average, and anion vacancies' 0.6 eV, and localised holes were up to 0.8 eV too deep; formation energies were 0.5 eV off for Schottky and Frenkel pairs, nearly all in halides, and a like calculation of neutral oxygen vacancies was 0.8 eV off."}, "notes": ["Charges from +3 to −3 were calculated, in a supercell of 54 atoms whose images lie 12.1 Å apart. There, at one mean-value k-point, away from Γ, VASP relaxed 46 defect structures with PBEsol, and then, with r²SCAN+rVV10, the best at each charge that the defect held. A relaxation stops, often at its first step in the second functional, once it is predicted to gain under 4 meV more in the first or 8 meV in the second, and that gain is counted. One that runs out of steps may have up to 50 meV left. The size correction (after Kumagai and Oba) uses a static permittivity of 13.4 to 14.4 by axis.", "At a charge of −1 or above, the vacancy's holes can bond the anions around it in many ways. So further starting structures brought those anions together, or moved one towards the empty site. The most promising new structures, if any, were also relaxed in r²SCAN+rVV10, and count where it finds them clearly lower. A still lower one isn't ruled out.", "The remaining notes are on the crystal's structure and ground state.", "Without spin–orbit coupling, a narrow gap in r²SCAN+rVV10 of a compound of Sb, Te, Hg or Tl can be too wide as well as too narrow.", "With spin–orbit coupling a gap in r²SCAN+rVV10 is usually too narrow, so it needn't be nearer the real one than the gap without."], "caution": "Some of these results are doubtful; see the notes after them.", "values": {"host_band_gap_eV": 1.08, "stable_charges": [1, -2, -3], "transition_levels": [{"charges": "+1/-2", "above_valence_band_eV": 0.73, "below_conduction_band_eV": 0.35}, {"charges": "-2/-3", "above_valence_band_eV": 0.84, "below_conduction_band_eV": 0.24, "kind": "hole localised at the defect"}], "formation_energy_with_fermi_level_at_valence_band_top_eV": {"+3": 1.55, "+2": 1.27, "+1": 1.11, "-1": 2.7, "-2": 3.32, "-3": 4.15}, "formation_energy_with_fermi_level_in_mid_gap_eV": 1.65, "growth_for_these_energies": {"favours_the_defect": "most", "chemical_potentials_from_elements_at_0_K_eV": {"Y": -4.26}, "in_equilibrium_with": ["solid BaGa₂Te₄ (structure by analogy)", "solid BaTe₂ from the Materials Project"]}, "opposite_growth": {"chemical_potentials_from_elements_at_0_K_eV": {"Y": -3.4}, "in_equilibrium_with": ["solid BaTe from the Materials Project", "solid BaY₂Te₄ from the Materials Project", "solid GaTe from the Materials Project"], "adds_to_formation_energy_eV": 0.85}, "unpaired_electrons": {"+1": 0, "-2": 1, "-3": 0}}, "structure": {"cell": {"a": 4.467, "b": 20.16, "c": 14.149}, "sites": [["Ba", "4a", 0, 0.1215, 0], ["Ba", "4a", 0, 0.1268, 0.3612], ["Y", "4a", 0, 0.204, 0.6625], ["Ga", "4a", 0, 0.4405, 0.2609], ["Te", "4a", 0, 0.0439, 0.653], ["Te", "4a", 0, 0.2969, 0.0175], ["Te", "4a", 0, 0.3126, 0.3168], ["Te", "4a", 0, 0.3518, 0.6795], ["Te", "4a", 0, 0.4984, 0.9207]], "relaxed_in": "r²SCAN+rVV10", "starting_structure": "a measured one from the Crystallography Open Database"}, "ground_state": {"method": "r²SCAN+rVV10", "program": "our DFT code", "energy_above_hull_meV_per_atom": 0, "magnetic_order": "none"}, "notes_on_the_results": {"notes": ["Aligned by the mean electrostatic potential, HSE06's valence-band top lies 0.23 eV below r²SCAN+rVV10's, and its conduction-band bottom 0.17 eV above r²SCAN+rVV10's, whose gap is 0.68 eV with the supercell's settings. These values leave out spin–orbit coupling, which narrows the ground state's gap by 0.23 eV. Unless it is said below, a deep level stays put while those edges move, so its depth changes by that edge's shift.", "The level (+1/−2) takes more than one electron at once (negative U), and there the charge 0 lies 0.33 eV higher by a hydrogen-like estimate and −1 lies 0.12 eV higher. At the level (−2/−3) the hole is localised on a single Te (one with 3 Ba and 1 Y neighbours). Its energy is taken from the orbital that it empties, in the distorted cell with that orbital filled, since r²SCAN would spread it out, and moves with the valence-band top from r²SCAN to HSE06. In our tests holes that spread this far over their neighbours came out 0.2 to 0.3 eV too deep in a cell of the usual size.", "At a charge of −3, one Ga atom nearby moves 1.3 Å towards the site, and then has 4 Te at 2.61 to 2.73 Å. At a charge of +1, one Te atom nearby moves 2.6 Å, into the empty site, and then has 4 Te at 2.98 to 3.08 Å. At a charge of −2 the defect has the localised hole. 48% of its orbital is on one Te, with 10% on another Te nearby. The first Te's bond to Y, of 3.00 Å, lengthens by 0.10 Å, and its 3 bonds to Ba, of 3.39 to 3.48 Å, lengthen by 0.11 Å.", "At a charge of −1 it or the atoms near it can rearrange, but the best such structure that was found misses being stable by 0.12 eV where it comes nearest: its 6 nearest Te (at first 2.99 to 3.23 Å away) move by up to 0.3 Å outwards and 0.8 Å inwards, and two Te have formed a bond of 2.81 Å.", "The following capture's numbers are only for information, and aren't settled, since the carrier is loosely trapped, and in GaN such a one's emission came out 0.8 eV too low. At a charge of −2 the defect can capture an electron from the conduction-band bottom, which frees 0.24 eV. The atoms then move, and give 0.21 eV to phonons, so the emission peaks at 0.03 eV. Of that relaxation, 0.07 eV is the correction for the cell's size, mostly for the ions' polarisation beyond it. The motion and its forces are only those within the cell. By the forces that set off that motion, the phonons' mean energy is 14 meV, and so the Huang–Rhys factor is 14. That makes the band 0.13 eV wide at half its height in the cold, and 0.25 eV at 300 K. The two states' parabolas cross 0.00 eV up, which is the classical barrier to capture without light. Any error in HSE06's gap passes into these energies. Stiff modes rule the phonons' mean energy, so the Huang–Rhys factor is a lower bound. By these energies so much of what the capture frees goes to phonons that it would hardly give light, so its peak and width are only for information. In our tests in GaN, this method's emission peaks were 0.15 to 0.9 eV too low.", "At a charge of +1 it has in effect become Te on Y's site beside a vacancy of Te. No barrier to that change was calculated, so a plain vacancy may persist, with other levels. Only the nearest neighbours are listed, so longer bonds may be left out.", "The charge −2 is stable by only 0.08 eV, which is within this method's error, so it may not be stable at all."]}, "run_times": {"this_property": ["Our DFT code, r²SCAN single point (18 atoms, 20 k-points): 29 s on 4 vCPUs (AMD EPYC).", "Our DFT code, r²SCAN single point (18 atoms, 81 k-points): 22 s on 16 vCPUs (AMD EPYC).", "Our DFT code, r²SCAN single point with band energies, 2 runs (18 atoms, 40 k-points): 23 s (bands at 16 k-points) and 54 s (bands at 66 k-points) on 16 vCPUs (AMD EPYC).", "Our DFT code, r²SCAN single point with band energies (18 atoms, 40 k-points, bands at 4 k-points): 37 s on 4 vCPUs (AMD EPYC 9R45).", "Our DFT code, HSE06 single point with band energies (18 atoms, 24 k-points, bands at 1 k-point): 4.0 min on 32 vCPUs (AMD EPYC).", "Our DFT code, r²SCAN DFPT Γ-point phonons, permittivity and Born charges with their ground state (18 atoms, 81 k-points, further k-points of its own for the field's response): 16 s on one H100 GPU.", "pydefect, finite-size charge corrections, 62 runs: 2 to 8 s each on 4 vCPUs, summing to 2.8 min.", "Its runs, timed or not, include those on the perfect crystal, and any on an element, but not those behind its hull of competing phases."]}}